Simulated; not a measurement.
{"formula": "Na2In2TeS3", "space_group": "C2", "property": "refractive index and optical absorption", "method": {"name": "r²SCAN+rVV10 by independent particles, moved to HSE06's gap, without excitons, local fields, phonons or spin–orbit coupling", "program": "dft", "known_error": "In our tests on 54 crystals with direct gaps over 1.2 eV, it missed the refractive index measured below the gap by 3% on average, while Abbe numbers were about a quarter too high, and absorption near the edge was often only half the measured."}, "notes": ["If p, d or f levels of Te form a band edge, spin–orbit coupling mixes them, which can shrink the spread between polarisations.", "The onsets share the error of HSE06's gap. In our tests on 150 semiconductors to which it gave 1 to 4 eV, HSE06 missed the measured gap by 0.3 eV on average, and was up to about 1 eV too narrow in ionic ones.", "The remaining notes are on the crystal's structure and ground state.", "The gap in r²SCAN+rVV10 is typically 20 to 30% too narrow, by our tests."], "caution": "Some of these results are doubtful; see the notes after them.", "values": {"refractive_index_at_long_wavelengths": 2.22, "electronic_permittivity": 4.93, "refractive_index_at_589_nm": 2.36, "refractive_index_at_589_nm_by_polarisation": {"at 3° from a": 2.29, "along b": 2.39, "nearly perpendicular to the ab plane": 2.41}, "birefringence_at_long_wavelengths": 0.108, "birefringence_at_589_nm": 0.122, "abbe_number": null, "onset_of_direct_absorption_at_1_per_μm_eV": 2.82, "onset_above_band_gap_eV": 0.09, "onset_of_direct_absorption_at_10_per_μm_eV": 3.67, "direct_absorption_at_589_nm_per_μm": 0, "efficiency_of_an_ideal_solar_cell_0.5_μm_thick_by_direct_absorption_percent": 6.5}, "structure": {"cell": {"a": 11.767, "b": 6.619, "c": 6.823, "beta": 122.55}, "sites": [["Na", "4c", 0.1575, 0, 0.8795], ["In", "4c", 0.1295, 0.5453, 0.391], ["Te", "2a", 0, 0.3013, 0], ["S", "2b", 0, 0.7577, 0.5], ["S", "4c", 0.2502, 0.2932, 0.7053]], "relaxed_in": "r²SCAN+rVV10", "starting_structure": "a calculated one from the Open Quantum Materials Database"}, "ground_state": {"method": "r²SCAN+rVV10", "program": "dft", "energy_above_hull_meV_per_atom": 64, "magnetic_order": "none"}, "notes_on_the_results": {"notes": ["Every transition is moved up by 0.48 eV, which makes the least direct gap 2.73 eV, as in HSE06. That is also its band gap.", "The transition across r²SCAN+rVV10's least direct gap, at Γ, is allowed: its Kane energy 2|p|²/m is 2.58 eV, as a mean over polarisations.", "Some polarisation reaches 1 per μm at 2.74 eV, and at 3.18 eV all of them do, a spread of 0.44 eV. The first polarisation lies nearly perpendicular to the bc plane and the last along c, 89° apart.", "Up to 10 eV, the mean ε₂, smoothed by 0.1 eV, has peaks of 5.4 at 4.1 eV and 7.6 at 6.3 eV.", "The mean index rises by 0.1322 from 656 to 486 nm, for an Abbe number of 10.3, which doesn't count, since the crystal absorbs at or near those wavelengths.", "Sunlight (AM1.5G) offers 3.7 mA/cm² above the band gap of 2.73 eV, of which a film 500 nm thick on a mirror, with no reflection at its front, absorbs 2.9. With only the radiative loss of a perfect absorber with that gap, a film's efficiency would be 6.5%.", "Spin–orbit coupling, which is left out, narrows the least direct gap by 0.06 eV, and may move the onsets by as much."]}, "run_times": {"this_property": ["HSE06 single point with band energies (8 atoms, 48 k-points, bands at 4 k-points): 11 s on 16 vCPUs (Intel Xeon).", "r²SCAN+rVV10 single point with independent-particle optics (8 atoms, 72 k-points, 36-point k-mesh for the optics, 80 bands, k·p interpolation between the k-points): 37 s on 4 vCPUs (Intel Xeon).", "r²SCAN+rVV10 single point with independent-particle optics (8 atoms, 72 k-points, 1 k-point for the optics, 16 empty bands): 41 s on 4 vCPUs (Intel Xeon).", "Together these used 8.1 vCPU-minutes."]}}